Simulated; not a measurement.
{"material": "amorphous As₂₆Ge₂₆Ga₁₇Se₃₁", "family": "selector and phase-change alloys", "design": {"base": "As", "second": "Se", "second_percent": 31, "third": "Ga", "third_percent": 17, "fourth": "Ge", "fourth_percent": 26}, "nominal_atomic_percent": {"As": 26.0, "Ga": 17.0, "Ge": 26.0, "Se": 31.0}, "method": "One cell of this glass, which learned potentials quenched from the melt and DFT then relaxed. One cell's values scatter about the glass's. The melts were cooled under a load, which was chosen to bring six trial glasses near their measured densities. So fast a quench leaves more disorder than a real glass has, and the composition may really crystallise or unmix. VASP then calculated the cells in r²SCAN+rVV10 at one k-point, without spin. A cell counts as relaxed if no force is over 0.15 eV/Å. A learned potential proposes how the ions follow a strain or a field, and directions in which it slides are pinned. That can leave one cell's modulus a fifth too high. The moduli are Voigt's averages, an upper bound. Neighbours are counted within 0.4 Å of the sum of their covalent radii but not across four-membered rings, and their means are over the atoms. The mean bond length averages each kind of bond's median. The formation energy is from the elements' crystals and molecules, whose runs had their own cutoff and k-meshes, with no correction. The electrons' responses are plain r²SCAN's. The spectrum is of independent electrons on a finer mesh, with the empty bands raised by HSE06's shift. Tauc's line is fitted where α is 100,000 to 400,000 per cm. The index is at 1550 nm, from that spectrum alone. The index leaves out the defects' absorption, below the Tauc gap or under 0.25 eV in r²SCAN. A nearly gapless cell's index can be a fifth from the others'.", "check_against_measurements": {"summary": "Against measurements on chalcogenide films and glasses, this method's mean error, and its root-mean-square error in a change, were: density 3% low and 4% (32 cases, and 1 with no value); Young's modulus 14% low and 20% (32 cases); index 7% high and 11% (18 cases); dielectric constant κ 4% high and 24% (8 cases, and 2 with no value); Tauc gap 22% low and 29% (27 cases). Over amorphous materials of all sorts, they were 1% high and 2% for 50 bond lengths, and 1% high and 13% for 53 coordination numbers. Between like materials the Tauc gap did no better than predicting no change. There were too few cases to judge dielectric constant κ. No formation energy or thermal conductivity was compared.", "properties": {"density": {"bar": "met", "least_change_taken_as_resolved": "10%"}, "Young's modulus": {"bar": "missed, with an error in a change of 20%, against a bar of 13% and 44% for predicting no change", "least_change_taken_as_resolved": "22%"}, "refractive index": {"bar": "missed, with an error in a change of 11%, against a bar of 3.5% and 22% for predicting no change", "least_change_taken_as_resolved": "13%"}, "mean bond length": {"bar": "missed, with an error in a change of 2.7% among films, against a bar of 2% and 22% for predicting no change", "least_change_taken_as_resolved": "4%"}, "mean coordination number": {"bar": "missed, with an error in a change of 13% (15% among films), against a bar of 10% and 69% for predicting no change", "least_change_taken_as_resolved": "17%"}}, "failed": {"Tauc gap, between like materials": "an error in a change of 29%, against a bar of 9% and 24% for predicting no change"}}, "atoms_in_the_cell": {"As": 27, "Ga": 17, "Ge": 27, "Se": 32}, "density_g_per_cm3": 4.966, "youngs_modulus_gpa": 47.478, "mean_coordination": 3.34, "mean_bond_length_angstrom": 2.475, "formation_energy_ev_per_atom": -0.172, "refractive_index": 3.422, "tauc_gap_ev": 0.398, "bulk_modulus_gpa": 33.811, "shear_modulus_gpa": 18.752, "hse06_gap_between_levels_at_gamma_ev": 0.614, "failures": ["It gave no response to a field. Its ε∞ was very uneven or far too large, as a level in the gap can make it, and is left out."], "structure_from_the_learned_potential": {"cubic_cell_side_angstrom": 13.733, "positions_angstrom": {"As": [[2.827, 7.202, 3.967], [9.065, 3.188, 2.021], [8.219, 5.744, 11.76], [5.413, 3.428, 0.122], [8.383, 12.039, 1.492], [9.566, 5.432, 9.612], [8.297, 12.523, 12.826], [11.266, 12.298, 7.972], [4.805, 1.694, 5.362], [8.795, 1.234, 12.752], [7.187, 9.534, 9.881], [10.665, 13.725, 4.272], [0.499, 2.832, 7.343], [11.687, 3.86, 3.419], [10.089, 12.905, 10.062], [10.583, 0.543, 6.683], [13.32, 0.171, 1.654], [12.496, 3.469, 11.114], [6.956, 7.892, 11.737], [8.126, 4.091, 6.659], [7.017, 0.132, 2.421], [10.593, 1.726, 0.742], [3.93, 6.836, 0.882], [8.35, 8.723, 13.645], [0.052, 7.659, 0.255], [2.722, 4.733, 0.746], [5.9, 4.108, 8.015]], "Ga": [[1.08, 0.637, 12.087], [13.041, 11.728, 12.148], [3.952, 7.948, 6.006], [5.839, 12.385, 12.39], [1.705, 10.493, 7.526], [7.636, 8.804, 4.518], [10.785, 7.848, 4.532], [9.375, 10.915, 7.251], [0.622, 8.456, 10.376], [9.067, 10.8, 10.779], [8.324, 6.422, 0.771], [2.64, 11.695, 10.429], [13.254, 7.375, 6.906], [4.638, 0.981, 10.647], [7.23, 5.666, 5.062], [4.066, 11.13, 4.089], [2.041, 1.08, 8.22]], "Ge": [[11.703, 2.675, 7.495], [7.282, 2.03, 0.764], [6.785, 10.226, 1.073], [12.261, 3.576, 13.606], [10.573, 9.564, 12.383], [0.348, 5.293, 0.872], [0.139, 4.898, 3.3], [12.464, 1.54, 3.603], [11.786, 5.805, 10.72], [0.623, 1.807, 5.163], [6.383, 2.48, 9.857], [10.415, 3.041, 9.708], [3.477, 4.16, 7.199], [7.276, 2.051, 5.615], [8.184, 0.557, 7.254], [11.656, 7.317, 12.746], [5.552, 6.391, 9.14], [8.576, 1.23, 9.585], [8.697, 1.419, 3.706], [0.511, 6.829, 4.729], [4.108, 7.588, 12.18], [5.992, 5.54, 1.194], [6.322, 4.141, 11.673], [1.581, 13.008, 2.885], [10.657, 4.104, 5.691], [4.909, 13.488, 3.774], [3.489, 4.94, 4.741]], "Se": [[7.342, 12.116, 6.84], [1.423, 7.025, 12.09], [0.786, 1.889, 0.455], [2.686, 9.414, 9.553], [8.737, 6.833, 3.447], [2.108, 10.693, 2.791], [11.677, 10.966, 0.246], [12.617, 0.222, 11.352], [5.782, 9.417, 3.133], [4.761, 0.645, 12.993], [10.939, 6.514, 6.534], [12.588, 10.016, 10.472], [4.955, 12.318, 10.053], [9.211, 8.935, 8.665], [12.772, 8.164, 3.316], [1.144, 12.566, 8.731], [4.316, 0.537, 7.394], [2.421, 1.953, 10.507], [1.99, 3.276, 3.598], [1.757, 12.027, 12.648], [3.283, 6.581, 7.919], [10.689, 5.778, 0.614], [3.436, 0.532, 2.11], [4.283, 5.294, 11.008], [5.669, 4.574, 3.516], [9.658, 10.025, 4.869], [1.418, 13.302, 5.252], [13.656, 6.454, 9.106], [6.454, 7.655, 6.291], [3.928, 10.372, 6.428], [4.836, 10.561, 13.586], [13.362, 9.764, 6.72]]}}, "structure_relaxed_by_dft": {"cubic_cell_side_angstrom": 13.704, "positions_angstrom": {"As": [[2.871, 7.133, 4.021], [9.079, 3.114, 1.973], [8.136, 5.713, 11.657], [5.214, 3.447, 0.187], [8.326, 11.954, 1.42], [9.621, 5.384, 9.495], [8.106, 12.395, 12.734], [11.274, 12.206, 7.988], [4.853, 1.682, 5.34], [8.659, 1.15, 12.684], [7.082, 9.51, 9.823], [10.68, 13.652, 4.209], [0.49, 2.867, 7.311], [11.644, 3.87, 3.273], [10.034, 12.854, 10.066], [10.631, 0.484, 6.641], [13.268, 0.216, 1.604], [12.534, 3.598, 11.116], [6.899, 7.889, 11.715], [8.269, 4.048, 6.602], [6.993, 0.101, 2.363], [10.503, 1.648, 0.569], [4.012, 7.006, 0.892], [8.258, 8.607, 13.688], [0.125, 7.823, 0.232], [2.807, 4.897, 0.632], [5.948, 4.065, 8.021]], "Ga": [[1.059, 0.677, 12.083], [12.927, 11.715, 12.078], [3.986, 7.927, 6.042], [5.676, 12.261, 12.39], [1.715, 10.508, 7.507], [7.621, 8.763, 4.514], [10.752, 7.817, 4.511], [9.367, 10.843, 7.271], [0.607, 8.495, 10.364], [8.932, 10.797, 10.785], [8.344, 6.147, 0.497], [2.566, 11.694, 10.423], [13.254, 7.411, 6.882], [4.652, 0.961, 10.638], [7.297, 5.626, 5.05], [4.086, 11.086, 4.117], [2.001, 1.114, 8.213]], "Ge": [[11.69, 2.659, 7.502], [7.171, 2.034, 0.713], [6.706, 10.142, 1.12], [12.209, 3.639, 13.643], [10.357, 9.543, 12.419], [0.421, 5.413, 0.81], [0.17, 4.909, 3.223], [12.43, 1.571, 3.545], [11.776, 5.885, 10.661], [0.602, 1.829, 5.12], [6.404, 2.442, 9.845], [10.495, 3.076, 9.774], [3.474, 4.144, 7.316], [7.322, 2.007, 5.606], [8.251, 0.539, 7.282], [11.67, 7.418, 12.691], [5.602, 6.334, 9.179], [8.657, 1.275, 9.631], [8.694, 1.377, 3.66], [0.533, 6.783, 4.742], [4.239, 7.62, 12.137], [5.989, 5.544, 1.22], [6.266, 4.061, 11.726], [1.534, 12.95, 2.883], [10.707, 4.1, 5.64], [4.939, 13.413, 3.786], [3.502, 4.869, 4.825]], "Se": [[7.319, 12.073, 6.965], [1.459, 7.067, 12.061], [0.869, 1.914, 0.467], [2.671, 9.427, 9.528], [8.72, 6.831, 3.41], [2.1, 10.645, 2.856], [11.519, 11.029, 0.218], [12.584, 0.264, 11.296], [5.709, 9.313, 3.164], [4.727, 0.619, 12.998], [10.955, 6.491, 6.514], [12.483, 9.996, 10.406], [4.891, 12.262, 10.031], [9.202, 8.896, 8.748], [12.764, 8.177, 3.338], [1.093, 12.577, 8.706], [4.24, 0.516, 7.353], [2.439, 1.979, 10.492], [2.016, 3.279, 3.559], [1.687, 12.009, 12.644], [3.319, 6.593, 7.977], [10.768, 5.831, 0.619], [3.419, 0.483, 2.138], [4.292, 5.279, 11.032], [5.677, 4.545, 3.548], [9.627, 10.012, 4.863], [1.319, 13.262, 5.25], [13.661, 6.487, 9.073], [6.486, 7.6, 6.312], [3.969, 10.366, 6.462], [4.738, 10.428, 13.597], [13.376, 9.798, 6.599]]}}, "run_times": ["melt and quench on a learned NEP in LAMMPS, and an anneal on PET-MAD-S 1.6, 6 runs (97 to 103 atoms): 953 to 1,318 s each on 4 vCPUs (AMD EPYC).", "r²SCAN+rVV10 relaxation in VASP, 6 runs (97 to 103 atoms): 324 to 533 s each on 16 vCPUs (AMD EPYC, Intel Xeon).", "r²SCAN response to a field in VASP, 4 runs (97 to 103 atoms): 1,578 to 2,501 s each on 16 vCPUs (AMD EPYC).", "r²SCAN+rVV10 force constants in VASP, 4 runs (97 to 103 atoms): 523 to 663 s each on 16 vCPUs (AMD EPYC).", "r²SCAN+rVV10 elastic constants in VASP, 6 runs (97 to 103 atoms): 667 to 1,186 s each on 16 vCPUs (AMD EPYC, Intel Xeon).", "HSE06 levels in VASP, 4 runs (97 to 103 atoms): 158 to 192 s each on 16 vCPUs (AMD EPYC, Intel Xeon).", "r²SCAN optical spectrum in VASP, 4 runs (97 to 103 atoms): 503 to 621 s each on 16 vCPUs (AMD EPYC)."]}